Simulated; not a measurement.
{"what": "Modifying a surface, as before an etch: added HF, on bare α-MoO₃(010)", "coverage": "7 HF molecules in the cell, which is 5.4 per nm², or 7/9 for each (1×1) cell of the unreconstructed face", "series": "The coverage changes, through 1, 2, 4, 7, 9 and 14 in the cell.", "method": "Plane-wave PAW DFT in our DFT code, with a smooth cutoff centred on 570 eV, a Γ-centred 2×2 mesh, a dipole correction, and Gaussian smearing of 0.02 eV, extrapolated to zero. Slabs and gases were relaxed in r²SCAN+rVV10. RPBE, rev-vdW-DF2 and HSE06 are single points on the r²SCAN+rVV10 structures and lattice, and of those only rev-vdW-DF2 has dispersion. The cell keeps the untreated lattice, so a modified layer can be strained. Energies have no zero-point, thermal or spin–orbit terms, and none is a barrier. Each slab's energy had a search for lower electronic states, spin-polarised ones included (a lighter one in HSE06). Each gas is the lowest of a few shapes, in each functional's own lowest spin, which needn't be the measured ground state.", "starting_surface": "Mo₁₈O₅₄, over 129.2 Å². The slab was cut from the bulk crystal, with one double layer of octahedra, of which the lower Mo and two in three of their O are held. The face's indices are those of the setting Pbnm. The slab is one sheet, which is too thin for a step that removes Mo.", "search": "Basin hopping with short anneals, on the learned potentials PET-MAD-XS and PET-MAD-S (1.6), which have no spin, tried 9,250 structures, with the added atoms on the surface, in its bonds and beneath it. From the lowest, 400 more were tried on another learned potential. In at least one round the lowest there didn't count, as part of its layer had come off or stood too high. The lowest structures at a neighbouring coverage (after a further search) and with other added elements were also tried here, first on a learned potential. The structure shown was missed by this coverage's own search, and found by a further search from a neighbouring coverage's lowest. The surface's own atoms could move, but none was added or lost. A structure didn't count if a molecule had come off (but for a hydride that hydrogen bonds hold), if two like added atoms had bonded, if one lay among the held atoms, or if it stood over 6 Å above the starting top. DFT calculated 24 of them and relaxed 22, with PET-MAD-S choosing the optimiser's steps. The lowest in this cell needn't be the real surface's form, nor one that it can reach.", "known_errors": "This surface's values haven't been checked against measurements. On elemental metals, r²SCAN+rVV10 overbound 14 measured adatoms by a mean 12% of their bonds (0.41 eV), and RPBE erred by 5%. Against nine measured enthalpies of reactions among main-group gases, the bare electronic energies were off by a mean 2% (0.16 eV) in r²SCAN+rVV10, 8% in RPBE, 5% in rev-vdW-DF2 and 2% in HSE06. Against four of tungsten's fluorides, which also lack spin–orbit coupling, r²SCAN+rVV10 overbound by a mean 7% (0.9 eV). Removal energies haven't been checked against measurements, and aren't etch rates. They can jump by several eV between coverages, with how well the hole heals. Of about 1,600 whose remaining atoms another calculation also reached, a fifth were over 10% lower with the rest in its lowest known form. RPBE's removal energies can be far below the others'. In one test each on Si, TiN and HfO₂, relaxing the slabs in RPBE at its own volume raised them by 1, 5 and 19% (up to 0.65 eV), which closed under a fifth of that difference. A second search, twice as hard and from another seed, ended over 0.05 eV a cell above or below the first in 3 of 78 plain overlayers, and in 33 of 76 rebuilt layers. Those 33 differed by a median 3% of the mean reaction energy (0.04 eV), and four by over 10%. On the same structures and one k-point, VASP differed from our DFT code by a mean 0.7% in both 173 reaction energies (0.01 eV) and 100 removal energies (0.03 eV). Lower structures can still have been missed. A rebuilt layer's shift of levels depends on the structure that its search ended in, which all the methods share. In 76 such layers a second search moved it by a mean 22% (0.24 eV) in r²SCAN+rVV10, and by up to 2 eV, with a change of sign. It moved 78 plain overlayers' shifts by a mean 4%, and seven of those by 0.05 to 0.5 eV.", "lowest_structure_in_r²SCAN+rVV10": "Back bonds broken in the cell: 7. Added atoms that lie beneath a neighbour, other than H on N, O or a halogen: 2. Atoms other than H, N, O, S and halogens that lie over 1.2 Å from the starting places that they best match: 1 Mo (up to 3.4 Å; 1 lifted by over 1.5 Å, and at most 3.1). Still whole: 0 of the 7 HF. Formed, and still on the surface: 1 H₂O and 1 H₃O⁺.", "reaction_energies_eV (negative is downhill)": [{"reaction": "HF(g) → HF(surface, split or whole)", "mean_from_the_starting_surface": {"r²SCAN+rVV10": -0.6, "RPBE": -0.3, "rev-vdW-DF2": -0.49, "HSE06": -0.41}, "methods_on_its_sign": "they agree", "mean_from_4_to_7_in_the_cell": {"r²SCAN+rVV10": -0.81, "RPBE": -0.52, "rev-vdW-DF2": -0.66, "HSE06": -0.58}}], "taking_off_an_atom": {"about": "The energy to take one atom of the surface into the gas, alone or with ligands from within 5 Å. PET-MAD-S ranked up to 12 unlike atoms that have enough within that reach, mostly with only their own and the nearest others, and DFT relaxed what the easiest of those left behind. That had no further search, so each value is an upper bound on its reaction's energy in this cell. A lone atom was taken from a modified site. Bonds and moves are net changes, since a like atom can drop into the hole. Only these products were tried.", "from_this_surface": [{"leaves_as": "H₂O(g)", "its_unpaired_electrons_in_r²SCAN+rVV10": 0, "energy_eV": {"r²SCAN+rVV10": 0.94, "RPBE": 0.57, "rev-vdW-DF2": 0.86, "HSE06": 0.73}, "methods_on_the_sign": "they agree", "bonds_cut": {"O–H": 1}, "its_ligands": "It had 2 of its 2 ligands already.", "atoms_tried": 10, "largest_move_of_the_rest_Å": 1.86}]}, "the_modified_layer": {"about": "All in r²SCAN+rVV10, as means over each group. For the surface's own atoms, two numbers are the values before and after the modification. Bonds are judged by distance. A back bond joins two of the starting surface's atoms, other than H and terminal groups, and counts as broken once it's 25% longer or another atom has gone into it. ICOHP (more negative for a stronger covalent bond, and not a bond energy) and the bond order ICOBI come from our DFT code's own, still provisional projection, and compare only between bonds of the same elements. Bader's charges are left out where their basins are in doubt. Löwdin's depend on the projection, and show only trends.", "added_atoms": [{"atoms": "5 F, bonded to 1 Mo", "height_over_those_Å": 0.1, "Bader_charge_e": -0.63, "Löwdin_charge_e": -0.44, "F–Mo": {"length_Å": 1.88, "range_Å": [1.84, 1.92], "ICOHP_eV": -5.37, "ICOBI": 0.68}}, {"atoms": "1 F, bonded to 2 Mo, with at least one of those over 0.6 Å above it", "height_over_those_Å": -0.82, "Bader_charge_e": -0.73, "Löwdin_charge_e": -0.54, "F–Mo": {"length_Å": 2.155, "range_Å": [2.01, 2.3], "ICOHP_eV": -2.61, "ICOBI": 0.27}}, {"atoms": "1 F, bonded to 1 Mo, with at least one of those over 0.6 Å above it", "height_over_those_Å": -1.17, "Bader_charge_e": -0.6, "Löwdin_charge_e": -0.4, "F–Mo": {"length_Å": 1.852, "ICOHP_eV": -5.82, "ICOBI": 0.75}}, {"atoms": "6 H, bonded to 1 O", "height_over_those_Å": -0.21, "Bader_charge_e": 0.65, "Löwdin_charge_e": 0.43, "H–O": {"length_Å": 0.98, "ICOHP_eV": -9.18, "ICOBI": 0.73}}, {"atoms": "1 H, bonded to 2 O", "height_over_those_Å": -0.03, "Bader_charge_e": 0.67, "Löwdin_charge_e": 0.4, "H–O": {"length_Å": 1.214, "range_Å": [1.16, 1.27], "ICOHP_eV": -5.3, "ICOBI": 0.42}}], "lowest_and_highest_added_atom_over_the_starting_top_Å": [-2.18, 2.21], "mean_distance_to_the_nearest_like_added_atom_Å": {"H": 2.09, "F": 2.68}, "the_surface's_atoms": [{"atoms": "1 Mo, bonded to 1 F of the added atoms", "rise_Å": 0.0, "Bader_charge_e": [2.8, 2.83], "change_of_Löwdin_charge_e": 0.05, "back_bonds_an_atom": {"before": 4.0, "kept": 3.0, "broken": 1.0, "new": {"O": 1.0}}, "kept_back_bonds": {"to": "O", "length_Å": [1.956, 1.944], "ICOHP_eV": [-5.7, -5.9], "ICOBI": [0.802, 0.835]}}, {"atoms": "1 Mo, bonded to 2 F of the added atoms", "rise_Å": 0.69, "Bader_charge_e": [2.8, 2.85], "change_of_Löwdin_charge_e": 0.08, "back_bonds_an_atom": {"before": 4.0, "kept": 2.0, "broken": 2.0}, "kept_back_bonds": {"to": "O", "length_Å": [1.844, 1.851], "ICOHP_eV": [-7.2, -7.24], "ICOBI": [1.057, 1.079]}}, {"atoms": "1 lifted Mo, bonded to 5 F of the added atoms", "rise_Å": 3.12, "Bader_charge_e": [2.8, 3.04], "change_of_Löwdin_charge_e": 0.29, "back_bonds_an_atom": {"before": 4.0, "kept": 0.0, "broken": 4.0}}, {"atoms": "2 O, bonded to 1 H of the added atoms", "rise_Å": 0.0, "Bader_charge_e": [-1.13, -1.18], "change_of_Löwdin_charge_e": 0.02, "back_bonds_an_atom": {"before": 2.0, "kept": 1.0, "broken": 1.0, "new": {"Mo": 0.5}}, "kept_back_bonds": {"to": "Mo", "length_Å": [1.939, 1.962], "ICOHP_eV": [-5.21, -4.96], "ICOBI": [0.684, 0.689]}}, {"atoms": "2 lifted O, bonded to 3 H of the added atoms", "rise_Å": 4.1, "Bader_charge_e": [-1.05, -1.19], "change_of_Löwdin_charge_e": 0.08, "back_bonds_an_atom": {"before": 2.0, "kept": 0.0, "broken": 2.0}}], "broken_back_bonds_in_the_cell": 7, "held_by_hydrogen_bonds_alone": {"H₅O₂⁺": 1}}, "levels_eV": {"about": "The edges are the highest filled and lowest empty levels on the mesh, from the vacuum over the top face. The whole slab's are often states of its untreated back, so the upper half's take only levels with a third or more of their weight above about the starting slab's middle, and can jump by 1 eV or more as a level crosses that share. They are a thin slab's, which may be surface states, and aren't the bulk's ionisation energy or electron affinity.", "edges": {"r²SCAN+rVV10": {"before": {"whole_slab": [-8.9, -6.58], "upper_half": [-8.9, -6.58]}, "after": {"whole_slab": [-7.97, -5.72], "upper_half": [-8.38, -5.72]}}, "HSE06": {"before": {"whole_slab": [-9.62, -6.35], "upper_half": [-9.62, -6.35]}, "after": {"whole_slab": [-8.65, -5.46], "upper_half": [-9.12, -5.46]}}}, "rise_of_the_vacuum_level_over_the_held_atoms'_potential": {"r²SCAN+rVV10": -0.89, "RPBE": -0.88, "rev-vdW-DF2": -0.86, "HSE06": -0.91}}, "other_structures": {"others_that_r²SCAN+rVV10_relaxed_to_within_0.01_to_0.2_eV_a_cell": 2, "some_with_other_sites_or_bonds (which needn't be the next lowest)": [{"r²SCAN+rVV10_energy_above_this_one_eV_a_cell": 0.4, "added_atoms": "7 H bonded to 1 O; 5 F bonded to 1 Mo; 1 F bonded to 1 Mo, with at least one of those over 0.6 Å above it; 1 F bonded to 2 Mo, with at least one of those over 0.6 Å above it. Broken bonds of the surface's own: 6."}, {"r²SCAN+rVV10_energy_above_this_one_eV_a_cell": 0.7, "added_atoms": "4 H bonded to 1 O; 3 F bonded to 1 H; 3 F bonded to 1 Mo; 3 H bonded to 1 F; 1 F bonded to 1 Mo, with at least one of those over 0.6 Å above it. Broken bonds of the surface's own: 4."}, {"r²SCAN+rVV10_energy_above_this_one_eV_a_cell": 0.79, "added_atoms": "7 F bonded to 1 H; 7 H bonded to 1 F. Broken bonds of the surface's own: 0."}]}, "structure": {"about": "Relaxed in r²SCAN+rVV10, in Cartesian Å, and without its 9 deepest atoms.", "cell": [[11.036, 0.0, 0.0], [0.0, 11.71, 0.0], [0.0, 0.0, 26.0]], "added": ["H 8.46 1.49 10.44", "F 8.23 11.18 10.30", "H 10.13 2.19 10.25", "H 8.52 2.89 9.78", "H 0.41 1.27 9.55", "H 0.52 2.82 9.47", "F 6.64 9.36 9.45", "F 10.20 9.91 9.27", "F 8.64 7.99 8.52", "F 9.48 0.87 8.32", "F 8.20 10.47 7.65", "H 9.44 7.29 6.44", "H 9.93 10.57 6.29", "F 6.36 7.79 6.04"], "others": ["O 8.65 8.64 11.13", "O 8.89 2.36 10.51", "O 0.23 2.09 10.06", "Mo 8.46 9.42 9.68", "O 6.93 1.39 8.43", "O 1.09 0.16 8.25", "O 4.57 4.04 8.24", "O 0.87 7.82 8.24", "O 4.52 7.88 8.22", "O 4.43 0.08 8.22", "O 8.36 3.92 8.22", "O 0.87 3.92 8.20", "Mo 7.91 0.71 7.26", "Mo 0.90 8.07 6.59", "Mo 4.59 4.18 6.57", "Mo 0.96 0.25 6.57", "Mo 4.60 0.29 6.57", "Mo 4.54 8.09 6.57", "Mo 8.28 4.23 6.55", "Mo 0.90 4.17 6.52", "O 8.36 5.93 6.47", "O 0.96 9.82 6.43", "O 0.91 5.90 6.37", "O 4.58 2.03 6.37", "O 4.57 9.81 6.36", "O 4.57 5.91 6.34", "O 0.82 1.96 6.30", "O 8.31 2.02 6.20", "O 6.44 11.70 6.15", "O 6.43 3.92 6.07", "O 10.11 11.50 6.06", "O 2.74 7.77 6.06", "O 2.73 3.86 6.04", "O 10.13 7.85 6.00", "O 2.75 11.70 6.00", "O 10.13 3.90 5.99", "O 4.59 0.00 4.24", "O 4.57 7.80 4.24", "O 0.93 7.81 4.23", "O 0.92 3.89 4.23", "O 8.27 3.91 4.23", "O 0.93 11.71 4.22", "O 4.59 3.89 4.21", "O 8.27 11.68 4.07", "O 8.26 7.77 4.05", "O 2.75 1.87 3.88", "O 2.75 5.77 3.88", "O 2.75 9.67 3.88", "O 6.43 1.87 3.88", "O 6.43 5.77 3.88", "O 6.43 9.67 3.88", "O 10.11 1.87 3.88", "O 10.11 5.77 3.88", "O 10.11 9.67 3.88", "Mo 2.75 3.60 3.66", "Mo 2.75 7.51 3.66", "Mo 2.75 11.41 3.66", "Mo 6.43 3.60 3.66", "Mo 6.43 7.51 3.66", "Mo 6.43 11.41 3.66", "Mo 10.11 3.60 3.66", "Mo 10.11 7.51 3.66", "Mo 10.11 11.41 3.66"]}, "beyond_DFT": {"method": "The RPA is exact exchange and the random-phase approximation's correlation on PBEsol's orbitals, in our DFT code, as single points without spin on the r²SCAN+rVV10 structures, and rSE adds renormalised single excitations. The slabs have one shifted k-point, or 2×2 where that needed a large correction, and 10 Å or more of vacuum, and the response a cutoff of 200 eV, with our DFT code's own corrections for the mesh and that cutoff. A 2×2 mesh moved three such energies by at most 2%, and six with large corrections by 1 to 22% (about 0.02 eV at most). 400 eV moved three on Si(100) by about 1%. These values haven't been checked against measurements.", "k_mesh": "1×1", "reaction": "HF(g) → HF(surface, split or whole)", "mean_from_the_starting_surface_eV": {"RPA": -0.31, "RPA+rSE": -0.59}, "doubts": ["rSE may overbind on a metal with an empty d shell: against 13 measured adsorptions on TiO₂ it did so by a mean 29% (0.23 eV), where the plain RPA erred by 8%."]}, "run_times": ["r²SCAN+rVV10 relaxation of the starting surface in our DFT code, with other functionals' single points (72 atoms): 564 s on 16 vCPUs (AMD EPYC).", "r²SCAN+rVV10 relaxations of a gas in our DFT code, with other functionals' single points, 2 runs (2 to 3 atoms): 800 to 1,851 s each on 8 vCPUs (AMD EPYC).", "relaxations with the treatment undone, on the learned potential PET-MAD-S (1.6): 26 s on 16 vCPUs (Intel Xeon 6975P-C).", "HSE06 single points in our DFT code, from r²SCAN+rVV10's states (72 atoms): 723 s on 32 vCPUs (AMD EPYC 9755).", "basin hopping on the learned potentials PET-MAD-XS and PET-MAD-S (1.6), 4 runs (86 atoms): 2,197 to 3,481 s each on 16 vCPUs (AMD EPYC, Intel Xeon).", "random changes to structures, with no calculation, 2 runs: 6 to 11 s each on 4 vCPUs (AMD EPYC).", "relaxations with a learned potential, and not DFT, 5 runs (86 atoms): 1 to 46 s each on one shared H100.", "r²SCAN+rVV10 relaxations of a coverage's candidates in our DFT code, with other functionals' single points, 2 runs (86 atoms): 1,044 to 6,135 s each on 16 vCPUs (AMD EPYC, Intel Xeon).", "r²SCAN+rVV10 relaxations of the surfaces that products leave behind, in our DFT code, with other functionals' single points (83 atoms): 1,446 s on 16 vCPUs (Intel Xeon).", "HSE06 single points in our DFT code, from r²SCAN+rVV10's states (86 atoms): 58 s on one H100.", "the RPA on PBEsol's orbitals, in our DFT code, 2 runs (72 to 86 atoms): 56 to 62 s each on one H100.", "the RPA on PBEsol's orbitals, in our DFT code (2 atoms): 10 s on one H200."]}